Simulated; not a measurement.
{"formula": "CrMnAl", "space_group": "I4mm", "property": "magnetic moments under pressure", "method": {"name": "r²SCAN, from cells of slightly less and more volume with the shape and atoms relaxed, at 0 K", "program": "dft", "known_error": "In our tests of r²SCAN on three strongly magnetic metals, the net moment's fall with pressure was within 12% of the measured one in two of them, but three times too small in YFe₂, and in 29 crystals whose d ln m/d ln V was 1 or more, another meta-GGA found no magnetic order in half, and typically differed by a factor of two in the rest."}, "notes": ["r²SCAN can give V, Cr or Mn moments that are too large, or that the real metal lacks, and may then make it far too soft. In one test, on ten metals in which a third or more of the atoms were of those elements and had at least 1 μB, three bulk moduli were 24 to 43% below the measured ones, and the rest within 18%.", "The remaining notes are on the crystal's structure and ground state.", "r²SCAN puts the magnetic metals Cr, Fe and Co too low in energy beside many of their compounds, so one that has been made can seem unstable, most of all where that element is among its competing phases.", "r²SCAN can give a metal moments that are too large, or that the real one lacks, and can choose the wrong order.", "r²SCAN's large moments on Cr or Mn made several metals' volumes over 5% too large in our tests."], "caution": "Some of these results are doubtful; see the notes after them.", "values": {"log_moment_slope_with_log_volume": 1.16, "hydrostatic_bulk_modulus_GPa": 85.1}, "structure": {"cell": {"a": 3.107, "c": 8.731}, "sites": [["Cr", "2a", 0, 0, 0], ["Mn", "2a", 0, 0, 0.3448], ["Al", "2a", 0, 0, 0.6751]], "relaxed_in": "r²SCAN", "starting_structure": "a calculated one from the Alexandria database"}, "ground_state": {"method": "r²SCAN", "program": "dft", "energy_above_hull_meV_per_atom": 63, "magnetic_order": "antiferromagnetic"}, "notes_on_the_results": {"notes": ["With 2% less and more volume (steps of 0.02 in ln V), and the shape and atoms relaxed, in the same magnetic order, the pressure changes by +1.78 and −1.63 GPa, which is a bulk modulus of 85.1 GPa. Each 1% of volume changes a by 0.34% and c by 0.32%.", "The integral of the spin density's size, which is 2.31 μB per atom, changes by −2.38% when squeezed and by +2.25% when stretched, so d ln m/d ln V is 1.16.", "In this method a strain lowers the structure's energy, so it is mechanically unstable, and these results are for it with its symmetry kept."]}, "run_times": {"this_property": ["r²SCAN relaxation in a fixed cell, 7 runs (6 atoms, 968 k-points, spin-polarised): from 7 s to 13 s (both of those: 2 steps) on 16 vCPUs (AMD EPYC), summing to 73 s."]}}